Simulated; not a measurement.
{"material": "amorphous B₅₃P₂₆Si₂₁ oxide", "nominal_atomic_percent": {"B": 18.5, "O": 65.1, "P": 9.08, "Si": 7.33}, "how_its_cells_were_made": "The learned potential PET-MAD-S 1.6 cooled 6 melts of about 102 atoms (starting temperature 3300 to 4100 K) at 91 to 110 K/ps, with its pressure corrected to DFT's, to 45% of their starting temperature, and then to 300 K in a few ps. VASP, in r²SCAN+rVV10 without spin, then relaxed each glass's atoms and volume at 0 K. Springs kept the hot anions from pairing. So fast a quench leaves more disorder than a real glass has, and the composition may really crystallise or unmix.", "cell": "Number 6 of 6. One cell's values scatter about the glass's.", "atoms_in_the_cell": {"B": 19, "O": 67, "P": 9, "Si": 8}, "structure": {"method": "A learned potential's quench, last relaxed in r²SCAN+rVV10 by our DFT code.", "cubic_cell_side_angstrom": 10.786, "positions_angstrom": {"B": [[8.34, 6.46, 2.51], [10.09, 5.22, 3.84], [9.61, 8.38, 9.12], [8.88, 4.03, 0.22], [4.04, 4.42, 4.52], [0.79, 0.85, 3.4], [8.38, 9.44, 4.24], [4.35, 3.74, 8.79], [8.09, 6.69, 8.15], [8.9, 5.64, 6.06], [5.91, 10.41, 9.34], [2.35, 3.88, 1.71], [2.53, 10.09, 0.45], [5.92, 10.33, 6.98], [3.58, 2.27, 3.17], [6.6, 7.97, 3.4], [2.59, 10.48, 7.31], [0.33, 3.0, 7.32], [1.21, 1.09, 5.84]], "O": [[8.37, 3.71, 1.49], [2.71, 7.46, 9.42], [3.75, 7.72, 6.06], [3.68, 9.21, 4.03], [2.52, 0.47, 10.55], [10.63, 1.27, 2.48], [5.45, 5.42, 1.65], [7.4, 10.19, 6.72], [3.73, 2.74, 9.61], [5.95, 7.93, 2.04], [6.99, 4.0, 3.48], [2.72, 9.2, 7.73], [5.03, 0.49, 9.93], [3.31, 4.28, 7.81], [5.56, 9.71, 8.22], [7.15, 10.31, 9.86], [9.02, 5.92, 7.35], [0.63, 1.78, 6.87], [9.56, 9.29, 10.22], [1.04, 4.14, 6.86], [9.56, 5.9, 2.7], [5.78, 7.06, 10.5], [5.25, 4.97, 4.99], [1.27, 4.98, 9.15], [9.26, 10.37, 3.78], [0.9, 1.53, 4.58], [2.12, 6.4, 7.26], [2.74, 5.06, 2.31], [9.46, 3.76, 3.83], [9.29, 1.06, 9.6], [4.73, 7.01, 8.2], [4.12, 3.17, 4.05], [2.77, 2.65, 2.13], [3.88, 0.96, 3.36], [5.45, 3.35, 7.98], [8.24, 3.42, 10.0], [10.17, 3.19, 8.26], [1.96, 10.77, 6.11], [3.04, 0.75, 8.04], [9.86, 5.73, 5.14], [1.88, 7.18, 3.49], [3.39, 9.85, 1.48], [8.83, 8.76, 5.38], [0.71, 4.88, 3.65], [7.58, 5.19, 5.67], [5.19, 9.77, 5.84], [7.82, 2.21, 7.71], [8.72, 7.31, 9.24], [7.75, 6.43, 1.22], [6.91, 5.84, 8.6], [7.45, 7.72, 7.21], [7.61, 6.95, 3.53], [1.05, 6.66, 0.31], [0.3, 7.93, 9.05], [1.59, 9.1, 0.15], [1.48, 3.95, 0.68], [8.1, 1.83, 3.07], [1.56, 10.56, 3.09], [6.56, 2.9, 5.62], [2.94, 5.19, 4.71], [7.21, 9.26, 3.6], [4.78, 4.93, 9.62], [8.58, 0.15, 1.18], [9.44, 9.13, 7.78], [5.61, 0.93, 6.98], [5.58, 7.68, 4.43], [9.95, 4.82, 0.05]], "P": [[6.61, 4.28, 4.99], [5.55, 6.18, 9.2], [4.58, 8.59, 5.12], [1.39, 7.83, 10.09], [1.97, 4.97, 7.78], [6.16, 6.63, 1.23], [8.27, 8.94, 6.82], [8.32, 3.33, 2.95], [2.0, 5.73, 3.54]], "Si": [[0.72, 5.11, 10.67], [3.15, 10.33, 3.01], [8.64, 10.57, 10.38], [3.23, 7.64, 7.71], [6.32, 2.32, 7.17], [9.15, 0.63, 2.56], [3.6, 1.14, 9.52], [8.88, 2.43, 8.88]]}}, "density": {"method": "The volume that VASP's r²SCAN+rVV10 gave after the learned potential's quench.", "known_error": "It was 4% from the measured density (root mean square) in 45 oxide glasses and dense films.", "g_per_cm3": 2.36}, "thermal_conductivity": {"method": "Calculated by the harmonic theory of Allen and Feldman, in r²SCAN+rVV10 without spin, by our plane-wave PAW DFT code. That relaxed the cell's atoms again at its volume, to 0.003 eV/Å, and found its force constants by perturbation theory, at 500 eV and Γ. They were interpolated to 4×4×4 wavevectors, with the long-ranged forces of the Born charges. A mode's diffusivity sums its couplings to the others by the heat flux, and we gave that sum's delta function a Gaussian's standard deviation of 1.8 meV, which is four spacings of the lower half of the modes. The modes have Bose–Einstein statistics, and the structure is frozen at every temperature. Anharmonicity, the long free paths of sound waves, any electrons' heat and a film's interfaces are left out.", "known_error": "It usually reads low, and it failed its check on films. For about 55 bulk oxide glasses at room temperature, it gave a median 0.8 of the measured value, and 0.65 to 1.1 for eight in ten. About a quarter of those were measured as diffusivities, which we multiplied by our own heat capacities. For 19 oxide and nitride films the median was 0.8 too, but that range was 0.5 to 1.6, and it predicted the changes between one laboratory's films no better than assuming none. In–Zn and In–Ga–Zn oxides read 0.45 to 0.75, and no oxide of Hf or Zr could be checked. Other temperatures are nearly unchecked, and the cold values can be much lower still, as Si₃N₄'s was at 100 K.", "at_300_k_w_per_m_k": 0.89, "along_x_y_and_z_at_300_k_w_per_m_k": [0.868, 0.823, 0.978], "by_temperature_w_per_m_k": {"100 K": 0.432, "150 K": 0.599, "200 K": 0.722, "250 K": 0.816, "300 K": 0.89, "400 K": 0.998, "500 K": 1.07, "600 K": 1.12}}, "dielectric_response": {"method": "Perturbation theory in r²SCAN+rVV10 by our DFT code, on a shifted 2×2×2 mesh, with the ions' part from the harmonic modes at Γ. One soft mode can dominate that part in a cell.", "known_error": "These weren't themselves checked against measurements. In 356 oxide cells both constants were a median 2% above those of a method in VASP, whose static constant erred by about 25% against measured oxides. That one was 1.6 to 1.8 times too high for five of nine films with much La or Zr, and only 0.4 to 0.6 of the four highest measured constants, those of Nb₂O₅, SrTa₂O₆, LaLuO₃ and a bismuth borate.", "electronic_dielectric_constant": 2.32, "static_dielectric_constant": 4.33, "mean_born_charges_e": {"B": 2.41, "O": -1.58, "P": 3.6, "Si": 3.47}}, "run_times": ["r²SCAN+rVV10 relaxation, perturbation theory with a field and Allen–Feldman sums in our DFT code (103 atoms): 460 s on 16 vCPUs (AMD EPYC)."]}